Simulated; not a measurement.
{"formula": "Sr1.333Ba0.667Ti6O13", "space_group": "C2/m", "property": "random alloy", "of": {"alloy": "(Sr1-xBax)2Ti6O13", "x": 0.333}, "method": {"name": "r²SCAN+U (U = 1.4 eV on Ti) on a special quasirandom cell of 126 atoms, at 0 K and without the entropy of mixing; the gap is HSE06's without spin–orbit coupling, from that cell's highest filled level to its lowest empty one", "program": "The DFT code, and icet 4.0 for the arrangement", "known_error": "We have no test on such magnets, and in our tests on 44 magnetic insulators of 3d metals HSE06 missed the measured gap by 0.7 eV on average."}, "notes": ["The gap is that of one small arrangement, whose outermost levels may lie on a few atoms, so it can differ in a larger cell.", "In our tests two codes' mixing energies differed by up to 1.3 meV per atom, which here would be 0.06 eV in the interaction parameter.", "HSE06 can hold up the moments of an open d shell, and open a false gap in a compound that is really a metal, or make a real gap far too wide.", "r²SCAN+U can choose the wrong magnetic order for an end member, or give one to a crystal that really has none.", "The cell holds only 4 Ba atoms, so it is a rough stand-in for a random alloy.", "The formation energy is relative to bcc Ba, fcc Sr (ferromagnetic in r²SCAN, unlike the real metal; the moments lower that metal by about 8 meV per Sr atom), Ti's fitted energy and O₂'s fitted energy."], "caution": "Some of these results are doubtful; see the notes after them.", "values": {"band_gap_eV": 1.38, "mixing_energy_meV_per_atom": 0.6, "interaction_parameter_eV_per_shared_site": 0.028, "formation_energy_eV_per_atom": -3.334, "net_spin_moment_μB_per_atom": 0.0, "mean_sizes_of_spin_moments_in_atomic_spheres_μB": {"Ti": 0.16}, "density_g_per_cm3": 4.44, "volume_Å3_per_atom": 12.54, "volume_above_vegards_law_percent": 0.0}, "structure": {"cell": {"a": 14.946, "b": 3.914, "c": 9.1, "beta": 98.38}, "sites": [[{"Sr": 0.667, "Ba": 0.333}, "4i", 0.4505, 0, 0.2226], ["Ti", "4i", 0.1207, 0, 0.0984], ["Ti", "4i", 0.1659, 0, 0.4435], ["Ti", "4i", 0.2455, 0, 0.7761], ["O", "2a", 0, 0, 0], ["O", "4i", 0.0668, 0, 0.3001], ["O", "4i", 0.1266, 0, 0.6202], ["O", "4i", 0.1668, 0, 0.9167], ["O", "4i", 0.236, 0, 0.2481], ["O", "4i", 0.3002, 0, 0.5696], ["O", "4i", 0.3757, 0, 0.8877]], "relaxed_in": "r²SCAN+U", "starting_structure": "one between the relaxed Sr2Ti6O13 and Ba2Ti6O13, both begun in the structure of Sr2Ti6O13, which is a measured one from the Crystallography Open Database"}, "ground_state": {"method": "r²SCAN+U", "program": "dft", "energy_above_hull_meV_per_atom": 16}, "notes_on_the_results": {"notes": ["Among measured and predicted phases the hull is of BaTi6O12 (C2/m), SrTiO3 (I4/mcm) and Ti2O3 (Immm), and lies 15 meV per atom below the end members in this structure, from which the mixing energy is taken.", "The cell's spins were started in the antiferromagnetic order that was found for Sr2Ti6O13. No other start was tried, so a lower state may exist, and a real alloy's spins may be disordered. The mixing energy is taken from each end member's own lowest state, which for Ba2Ti6O13 is antiferromagnetic.", "A U can give moments to a compound with one d electron that really has none, as it does the metal SrVO₃, and VO₂, whose ions really pair. An end member here has similarly small moments, so the alloy's values may share that doubt.", "The structure is the supercell's average, in Sr2Ti6O13's symmetry, and the atoms lie up to 0.09 Å from its sites. A learned potential took the relaxation's first steps, and DFT finished it."]}, "run_times": {"this_property": ["The learned potential PET-MAD, first guess at the structure, which DFT may not use, 2 runs (21 atoms): 12 to 14 s each on 4 vCPUs (AMD EPYC).", "r²SCAN+U single point, 4 runs (21 atoms, spin-polarised): from 26 s (36 k-points) to 48 s (48 k-points) on 4 vCPUs (Intel Xeon), summing to 2.4 min.", "r²SCAN+U single point, 17 runs: from 7 s (21 atoms, 120 k-points, light settings) to 47 s (42 atoms, 80 k-points, spin-polarised) on 16 vCPUs (AMD EPYC), summing to 7.4 min.", "r²SCAN+U search for the lowest filling of the orbitals, 3 runs (21 atoms, 10 k-points, spin-polarised, light settings): 31 s to 2.4 min each on 4 vCPUs (AMD EPYC), summing to 5.1 min.", "r²SCAN+U relaxation, 3 runs (spin-polarised): from 19 s (21 atoms, 60 k-points, 6 steps) to 1.7 min (42 atoms, 48 k-points, 7 steps) on 16 vCPUs (AMD EPYC), summing to 2.8 min.", "r²SCAN+U single point, 2 runs (21 atoms, 120 k-points, spin-polarised, light settings): 21 to 99 s each on 16 vCPUs (AMD EPYC).", "r²SCAN+U single point with band energies, 2 runs (42 atoms, 80 k-points, spin-polarised): 97 s (bands at 52 k-points) and 2.6 min (bands at 153 k-points) on 16 vCPUs (AMD EPYC).", "r²SCAN+U single point, 2 runs (21 atoms, 36 k-points, spin-polarised): 21 to 23 s each on 4 vCPUs (AMD EPYC).", "r²SCAN+U single point, 22 runs: from 8 s (21 atoms, 108 k-points, light settings) to 6.6 min (126 atoms, 3×3×3 k-mesh, spin-polarised) on 16 vCPUs (AMD EPYC), summing to 18 min.", "r²SCAN+U relaxation, 4 runs: from 25 s (21 atoms, 144 k-points, 10 steps) to 6.0 min (126 atoms, 18 k-points, spin-polarised, 5 steps) on 16 vCPUs (AMD EPYC), summing to 9.0 min.", "r²SCAN+U single point with band energies, 5 runs (spin-polarised): from 46 s (42 atoms, 72 k-points, bands at 15 k-points) to 21 min (126 atoms, 3×3×3 k-mesh, bands at 78 k-points) on 16 vCPUs (AMD EPYC), summing to 40 min.", "The learned potential PET-OMat, relaxations of the shaken end members, with the choice of their supercell (126 atoms): 55 s on 4 vCPUs (AMD EPYC).", "icet and the learned potential PET-OMat, search for a special quasirandom structure, and its relaxation to start DFT from (126 atoms): 55 s on 4 vCPUs (AMD EPYC).", "r²SCAN+U relaxation, unconverged (126 atoms, 18 k-points, spin-polarised, 6 steps): 13 min on 16 vCPUs (Intel Xeon).", "HSE06 single point with band energies (126 atoms, 4 k-points, bands at 3 k-points, spin-polarised): 8.0 min on 32 vCPUs (AMD EPYC).", "Together these used 31 vCPU-hours.", "Its runs, timed or not, include those on its pure end members."]}}